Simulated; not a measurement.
{"material": "amorphous ZrSiO₄", "defect": "P in place of Si", "method": "These results are calculated by density functional theory, in the hybrid HSE06 unless a key names another functional. The film is modelled by 6 periodic cells, with no surface, which were chosen from 8 for a low energy, a wide gap and few dangling bonds. First the learned potential PET-MAD-S 1.6 quenched them from the melt at about 70 K/ps, with springs to keep hot anions from pairing. r²SCAN then aged each by keeping whichever of over 100 local disturbances lowered it, and r²SCAN+rVV10 relaxed it to zero stress. Plain r²SCAN then relaxed its atoms once more. Each site is a random Si atom of a cell. The film only relaxes about the defect, and isn't melted or annealed with it, so an impurity that was there during growth may be bonded otherwise. Our plane-wave PAW DFT code relaxed each charge at fixed volume and spin, first in r²SCAN (500 eV) from distorted starts and from the neighbouring charges' structures, and then in HSE06 (450 eV) from the best of those, at Γ. Spin–orbit coupling and zero-point motion are left out. Charged cells have Kumagai and Oba's correction, and vertical levels that of Gake et al., both in our own code, with the film's dielectric constants from perturbation theory in r²SCAN, at Γ in one to three of its cells.", "known_error": "In our tests, mostly on vacancies, H and main-group guests in oxides and nitrides, a site's thermodynamic level in HSE06 moved by 0.05 eV in VASP at the same structures (root mean square), by 0.2 in a cell four times as large, and by 0.2 with 60% more starts, which moved a mean of six sites by 0.1. Most hardly moved, and a few by 1 eV or more. Those starts moved HSE06's vertical levels by 0.4 eV, and formation energies in both HSE06 and r²SCAN by 0.2, apart from two sites in Si₃N₄. Where we compared them, HSE06's gaps of such cells lay from about 1.5 eV under measured ones (SiO₂ and AlN) to about 1 over (Nb₂O₅), so whether a level near an edge is in a real film's gap isn't settled.", "check_against_measurements": "In HSE06, eleven vertical levels in amorphous oxides were 0.9 eV from measured absorption, photoemission and detrapping energies (root mean square), which misses our bar of 0.6, though an absorption also has the attraction that these leave out. The error in a change was 1.2 eV, against 2.1 for predicting none. HSE06's thermodynamic levels in two silicate glasses failed against redox potentials in melts: under 80% of pairs were in order, and changes were worse than predicting none. A melt compensates each charge and these cells don't, and the errors follow the defect's charge, by about 1 eV for each unit.", "definitions": "A level is the Fermi level at which two relaxed charges are equal in energy, whatever barrier lies between them. A vertical level keeps the atoms of its first charge, and has no attraction between electron and hole. Each method's edges are its own highest filled and lowest empty levels of the same cell with nothing added. They can be tail states, and they and the film's own traps can lie on the miscoordinated atoms that a fast quench leaves. U is the level at which a charge gains an electron less that at which it loses one. It is given only at sites where every carrier is on or beside the defect, and the spin on the P changes in both steps with no bond between anions made or broken, so its mean needn't be the difference of the mean levels. A carrier counts as spread if under about half of it lies in a sphere of 15 atoms' volume. So small a cell can't hold a shallow, hydrogen-like state. A state with no unpaired electron is spin-restricted. Each method has its own state of each charge, which is the lowest that it found, except that one with a spread carrier has to be 0.7 eV lower to count, and one with a carrier trapped elsewhere 0.5 eV. Charges that weren't tried can be lower, as the film itself can trap further carriers. A bond is any contact within 0.45 Å of the covalent radii's sum that no third atom bridges at over 80°. Formation energies have the Fermi level at the method's own valence edge, and exchange atoms with black P and Si. They leave out what the glass itself gained, where undoing the defect shows a gain. If the P held all the change, its formal valence would be the charge plus 4. An atom's spin or share is that in its Voronoi cell.", "charges_tried": ["+1", "0", "−1"], "site": "1 of 6", "place_angstrom": [8.79, 8.51, 6.91], "bonds_of_the_Si_that_was_there_in_r2scan": "O at 1.59, O at 1.59, O at 1.61, O at 1.67 Å", "the_host_cells_atoms_by_number_of_bonds_in_r2scan": {"O": {"2": 33, "3": 36, "4": 3}, "Si": {"4": 18}, "Zr": {"5": 2, "6": 8, "7": 8}}, "structure_before_relaxing_made_from_the_r2scan_host": {"lattice_angstrom": [[11.084, 0.265, -0.068], [0.266, 10.973, -0.042], [-0.077, -0.032, 11.637]], "positions_angstrom": {"O1": [9.82, 7.13, 3.69], "O2": [6.81, 10.39, -0.11], "O3": [0.65, 6.3, 7.88], "O4": [3.04, 5.74, 3.39], "O5": [5.1, 5.88, 1.93], "O6": [3.77, 9.4, 2.96], "O7": [9.84, 10.8, 1.28], "O8": [6.15, 8.23, 4.03], "O9": [10.54, 1.87, 10.4], "O10": [9.14, 4.56, 3.2], "O11": [3.61, 0.54, 6.44], "O12": [2.41, 5.33, 5.92], "O13": [9.44, 2.36, 5.81], "O14": [3.63, 9.75, 8.67], "O15": [0.62, 1.64, 1.38], "O16": [1.26, 1.11, 7.42], "O17": [5.19, 9.36, 6.3], "O18": [3.4, 1.99, 8.78], "O19": [8.19, 1.02, 10.53], "O20": [6.31, 7.93, 1.06], "O21": [9.7, 0.48, 8.25], "O22": [0.41, 2.14, 4.1], "O23": [9.75, 4.09, 0.67], "O24": [5.47, 8.5, 10.26], "O25": [9.22, 1.44, 3.34], "O26": [6.6, 11.03, 8.93], "O27": [5.15, 2.72, 3.49], "O28": [2.81, 7.47, 1.52], "O29": [5.91, 5.91, 10.99], "O30": [4.7, 3.52, 0.77], "O31": [2.58, 11.62, 3.25], "O32": [2.23, 10.15, 1.15], "O33": [3.21, 5.61, 11.14], "O34": [-0.2, 10.83, 5.17], "O35": [10.44, 7.26, 10.0], "O36": [5.66, 1.77, 10.92], "O37": [8.77, 8.61, 8.5], "O38": [7.02, 0.33, 2.56], "O39": [8.23, 7.01, 6.43], "O40": [6.8, 1.05, 5.56], "O41": [7.72, 5.67, 1.35], "O42": [0.64, 8.27, 0.5], "O43": [2.64, 7.86, 10.18], "O44": [11.5, 5.07, 9.98], "O45": [0.98, 8.96, 3.02], "O46": [5.12, 11.03, 4.19], "O47": [3.79, 7.74, 5.06], "O48": [10.28, 8.83, 6.35], "O49": [7.5, 3.05, 1.66], "O50": [4.28, 0.6, 1.42], "O51": [0.59, 4.91, 3.74], "O52": [8.47, 2.7, 8.61], "O53": [1.67, 10.47, 10.31], "O54": [1.19, 5.09, 0.95], "O55": [7.66, 9.38, 6.22], "O56": [7.71, 4.5, 6.45], "O57": [4.53, 4.56, 9.02], "O58": [5.95, 7.52, 7.99], "O59": [5.62, 3.04, 6.74], "O60": [8.12, 8.2, 10.94], "O61": [3.11, 2.89, 6.31], "O62": [2.38, 3.17, 2.58], "O63": [5.27, 5.6, 5.72], "O64": [3.52, 6.6, 7.83], "O65": [8.94, 9.84, 3.62], "O66": [9.41, 5.48, 8.22], "O67": [10.05, 5.34, 5.6], "O68": [1.21, 8.91, 8.28], "O69": [1.12, 7.1, 4.92], "O70": [1.86, 9.39, 5.95], "O71": [2.33, 3.05, 11.3], "O72": [10.15, 9.88, 10.37], "Si73": [9.38, 8.56, 10.0], "Si74": [1.81, 5.68, 4.46], "Si75": [3.42, 10.78, 2.12], "Si76": [9.24, 1.53, 9.41], "Si77": [8.89, 5.51, 6.68], "Si78": [2.78, 1.64, 7.34], "Si79": [10.12, 5.56, 3.99], "Si80": [6.32, 6.26, 0.89], "Si81": [6.64, 0.58, 10.47], "Si82": [10.74, 6.03, 8.91], "Si83": [1.71, 8.65, 1.64], "Si84": [10.19, 1.62, 4.61], "Si85": [8.52, 4.29, 1.71], "Si86": [2.29, 9.29, 9.44], "Si87": [1.38, 1.95, 2.82], "Si88": [8.92, 11.12, 2.53], "Si89": [6.65, 8.75, 11.36], "Zr90": [0.4, 3.31, -0.05], "Zr91": [5.95, 7.39, 5.97], "Zr92": [6.93, 10.21, 4.43], "Zr93": [1.34, 6.52, 11.27], "Zr94": [3.6, 9.84, 5.12], "Zr95": [5.77, 2.05, 1.76], "Zr96": [4.45, 6.58, 9.76], "Zr97": [10.69, 8.82, 4.27], "Zr98": [4.88, 1.88, 5.24], "Zr99": [4.35, 7.42, 3.09], "Zr100": [1.96, 7.36, 6.81], "Zr101": [3.2, 4.63, 1.51], "Zr102": [4.08, 3.05, 10.37], "Zr103": [0.37, 10.51, 7.14], "Zr104": [11.0, 0.06, 11.61], "Zr105": [4.13, 4.61, 6.97], "Zr106": [7.69, 2.56, 6.78], "Zr107": [5.52, 9.49, 8.31], "P108": [8.79, 8.51, 6.91]}}, "gap_in_hse06_ev": 5.65, "gap_in_r2scan_ev": 4.43, "levels": [{"charges": "+1/0", "above_valence_edge_in_hse06_ev": 4.9, "below_conduction_edge_in_hse06_ev": 0.75, "above_valence_edge_in_r2scan_ev": 3.99, "notes_on_hse06": ["Here a carrier lies mainly on the film's atoms beyond the defect's first neighbours at charge 0, in a trap that the film has anyway or that the defect made."]}, {"charges": "0/−1", "above_valence_edge_in_hse06_ev": 3.36, "below_conduction_edge_in_hse06_ev": 2.29, "above_valence_edge_in_r2scan_ev": 2.54, "notes_on_hse06": ["Here a carrier lies mainly on the film's atoms beyond the defect's first neighbours at charge 0, in a trap that the film has anyway or that the defect made."]}, {"charges": "+1/−1", "above_valence_edge_in_hse06_ev": 4.13, "below_conduction_edge_in_hse06_ev": 1.52, "above_valence_edge_in_r2scan_ev": 3.27}], "vertical_levels": [{"from_charge": "−1", "to_charge": "0", "above_valence_edge_in_hse06_ev": 1.13, "below_conduction_edge_in_hse06_ev": 4.52}], "gained_by_the_glass_itself_in_r2scan_ev": 0.02, "states_in_hse06": [{"charge": "+1", "unpaired_electrons": 0, "lowest_of_the_charges_tried_at_fermi_levels": "below 4.13 eV", "formation_energy_in_r2scan_ev": -0.09, "correction_included_in_hse06_ev": 0.12, "bonds_of_the_added_P": "O at 1.50, O at 1.52, O at 1.53, O at 1.57 Å", "unpaired_electrons_tried_in_either_method": [0], "starts": {"HSE06": 1, "r²SCAN": 8}, "largest_force_ev_per_angstrom": 0.017, "relaxed_positions_of_atoms_that_moved_over_0.15_angstrom": {"O3": [0.8, 6.31, 8.02], "O8": [6.06, 8.18, 4.26], "O14": [3.63, 9.9, 8.81], "O17": [5.09, 9.36, 6.46], "O18": [3.36, 2.53, 8.45], "O33": [3.27, 5.47, 11.05], "O42": [0.73, 8.1, 0.44], "O45": [0.97, 8.81, 2.97], "O55": [7.74, 9.48, 6.35], "O57": [4.65, 4.71, 8.97], "O58": [6.01, 7.58, 8.16], "O61": [3.12, 2.88, 5.96], "O63": [5.18, 5.48, 5.72], "O64": [3.74, 6.76, 7.64], "O71": [2.25, 2.9, 11.05], "Si78": [2.75, 1.79, 7.15], "Zr91": [5.55, 7.3, 6.2], "Zr93": [1.41, 6.42, 11.17], "Zr102": [4.01, 3.26, 10.37], "Zr105": [4.09, 4.46, 6.99]}}, {"charge": "0", "unpaired_electrons": 1, "carriers": "some trapped elsewhere in the film", "formation_energy_in_r2scan_ev": 3.9, "bonds_of_the_added_P": "O at 1.49, O at 1.52, O at 1.53, O at 1.57 Å", "atoms_with_most_spin": [{"atom": "Zr100", "spin": 0.45, "from_the_added_atom_angstrom": 4.5, "bonds": "O at 2.09, O at 2.10, O at 2.21, O at 2.25, O at 2.30, O at 2.30, O at 2.32 Å"}, {"atom": "Zr94", "spin": 0.21, "from_the_added_atom_angstrom": 5.6, "bonds": "O at 2.04, O at 2.07, O at 2.10, O at 2.13, O at 2.15, O at 2.22 Å"}], "other_minima": [{"uncorrected_energy_over_this_in_hse06_ev": 0.55, "unpaired_electrons": 1, "carriers": "on or beside the defect"}, {"uncorrected_energy_over_this_in_hse06_ev": 0.88, "unpaired_electrons": 1, "carriers": "on or beside the defect"}], "unpaired_electrons_tried_in_either_method": [1], "starts": {"HSE06": 3, "r²SCAN": 15}, "largest_force_ev_per_angstrom": 0.019, "relaxed_positions_of_atoms_that_moved_over_0.15_angstrom": {"O3": [1.04, 6.35, 8.47], "O4": [3.07, 5.67, 3.53], "O6": [3.72, 9.32, 3.14], "O8": [6.1, 8.11, 4.28], "O12": [2.32, 5.26, 6.06], "O13": [9.4, 2.46, 5.69], "O14": [3.74, 10.07, 8.88], "O16": [1.24, 1.23, 7.29], "O17": [5.22, 9.34, 6.47], "O18": [3.33, 2.6, 8.4], "O28": [3.01, 7.33, 1.59], "O32": [2.33, 9.97, 1.17], "O33": [3.32, 5.44, 10.92], "O35": [10.26, 7.17, 10.0], "O42": [0.91, 7.99, 0.27], "O43": [2.85, 7.86, 10.01], "O44": [11.31, 4.92, 10.02], "O45": [0.91, 8.69, 2.81], "O46": [5.13, 10.89, 4.31], "O47": [3.7, 7.67, 5.19], "O48": [10.22, 8.72, 6.46], "O50": [4.34, 0.46, 1.51], "O54": [1.34, 5.12, 0.75], "O55": [7.83, 9.52, 6.35], "O57": [4.79, 4.65, 8.95], "O58": [6.05, 7.56, 8.18], "O61": [3.14, 2.84, 5.91], "O62": [2.23, 3.2, 2.36], "O63": [5.21, 5.43, 5.69], "O64": [3.83, 6.61, 7.62], "O66": [9.55, 5.53, 8.06], "O68": [1.41, 9.07, 8.19], "O70": [1.61, 9.36, 5.7], "O71": [2.25, 2.87, 10.98], "Si78": [2.74, 1.79, 7.13], "Si83": [1.83, 8.43, 1.51], "Zr91": [5.55, 7.24, 6.23], "Zr93": [1.5, 6.39, 10.85], "Zr94": [3.57, 9.79, 5.3], "Zr96": [4.69, 6.62, 9.65], "Zr97": [10.86, 8.84, 4.27], "Zr99": [4.39, 7.38, 3.25], "Zr101": [3.19, 4.79, 1.57], "Zr102": [4.02, 3.28, 10.36], "Zr105": [4.1, 4.44, 6.99]}}, {"charge": "−1", "unpaired_electrons": 0, "carriers": "on or beside the defect", "lowest_of_the_charges_tried_at_fermi_levels": "above 4.13 eV", "formation_energy_in_r2scan_ev": 6.44, "correction_included_in_hse06_ev": 0.13, "bonds_of_the_added_P": "O at 1.55, O at 1.59, O at 1.60, Zr at 2.65 Å", "unpaired_electrons_tried_in_either_method": [0, 2], "starts": {"HSE06": 2, "r²SCAN": 31}, "largest_force_ev_per_angstrom": 0.03, "relaxed_positions_of_atoms_that_moved_over_0.15_angstrom": {"O1": [9.83, 7.06, 3.5], "O2": [6.78, 10.54, -0.11], "O3": [0.79, 6.27, 8.36], "O4": [3.09, 5.65, 3.55], "O5": [5.16, 6.0, 2.01], "O6": [3.7, 9.37, 3.18], "O9": [10.48, 1.99, 10.64], "O11": [3.76, 0.61, 6.57], "O12": [2.26, 5.29, 6.06], "O13": [9.61, 1.96, 5.96], "O15": [0.58, 1.5, 1.38], "O16": [1.32, 1.27, 7.19], "O17": [5.47, 9.42, 6.36], "O18": [3.34, 2.64, 8.43], "O20": [6.43, 8.06, 1.08], "O21": [10.09, 0.69, 8.53], "O23": [9.78, 4.08, 0.82], "O24": [5.36, 8.67, 10.33], "O28": [2.97, 7.36, 1.66], "O29": [5.86, 6.07, 11.08], "O30": [4.51, 3.58, 0.81], "O32": [2.29, 9.98, 1.2], "O33": [3.22, 5.47, 10.94], "O34": [-0.04, 10.63, 5.03], "O35": [10.16, 7.18, 9.98], "O36": [5.57, 1.9, 10.88], "O37": [8.85, 8.72, 8.32], "O39": [7.88, 6.77, 6.23], "O42": [0.84, 7.98, 0.31], "O44": [11.16, 4.93, 10.06], "O45": [0.85, 8.7, 2.83], "O47": [3.83, 7.75, 5.25], "O48": [10.35, 8.4, 6.26], "O54": [1.29, 5.21, 0.78], "O55": [8.03, 9.39, 6.1], "O56": [7.93, 4.22, 6.14], "O57": [4.78, 4.71, 8.99], "O58": [5.8, 7.58, 8.14], "O60": [7.96, 8.35, 10.7], "O61": [3.21, 2.9, 5.93], "O62": [2.11, 3.26, 2.25], "O63": [5.24, 5.55, 5.87], "O66": [9.33, 5.48, 8.03], "O70": [2.0, 9.41, 6.14], "O71": [2.21, 2.93, 10.97], "Si76": [9.31, 1.68, 9.5], "Si77": [8.79, 5.5, 6.49], "Si78": [2.81, 1.82, 7.13], "Si80": [6.36, 6.39, 0.95], "Si81": [6.6, 0.72, 10.45], "Si82": [10.53, 5.93, 8.95], "Si83": [1.76, 8.44, 1.55], "Si84": [10.27, 1.44, 4.6], "Si89": [6.59, 8.9, 11.36], "Zr90": [0.48, 3.33, 0.16], "Zr91": [6.02, 7.32, 6.11], "Zr93": [1.33, 6.4, 10.83], "Zr94": [3.74, 9.82, 5.31], "Zr96": [4.55, 6.68, 9.67], "Zr97": [10.64, 8.71, 4.17], "Zr99": [4.35, 7.42, 3.3], "Zr101": [3.18, 4.88, 1.54], "Zr102": [3.99, 3.33, 10.37], "P108": [9.32, 9.4, 6.96]}}]}